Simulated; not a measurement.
{"formula": "CsDyZnTe3", "space_group": "Cmcm", "property": "the gap in a hybrid made for molecules, with unscreened exchange at long range", "method": {"name": "a long-range corrected hybrid, starting from the crystal as relaxed in r²SCAN+rVV10", "program": "dft", "settings": {"hybrid": "LC-wPBE"}, "run_in": "LC-ωPBE", "as_run": ["The DFT code calculated the crystal as relaxed in r²SCAN+rVV10, with no atom moved, in LC-ωPBE, which has no exact exchange at short range and 100% at long range, on PBE."], "in_general": "CAM-B3LYP (Yanai et al., 2004) and LC-ωPBE (Vydrov and Scuseria, 2006) lack a crystal's screening. Spin–orbit coupling and zero-point motion are left out. Allowing for those, in our tests CAM-B3LYP's gaps were 1 to 3 eV too wide in semiconductors and main-group oxides, and LC-ωPBE's 4 to 5, reaching 5 and 7 with partly filled d shells. CAM-B3LYP was within about 1 eV in alkali halides and alkaline-earth fluorides. The DFT code gives the levels and the moments. Our own scripts find the band edges, taking levels between the k-mesh's points from a like hybrid of shorter range.", "caveats": ["The 4f electrons of Dy are held in the core, so these bands lack their levels, some of which may really lie inside a gap.", "Spin–orbit coupling, which is left out, may narrow this gap. In our tests on 257 tellurides, pooled over methods from PBE and r²SCAN to hybrids and G₀W₀, it took 0.2 eV off the gap in the median, and up to 0.6.", "Our PAW files hold the 4f electrons of Dy in the core, as those of a trivalent ion, so its 4f moments and levels are left out unless a method treats that shell by name."]}, "notes": ["The DFT code calculated the crystal as relaxed in r²SCAN+rVV10, with no atom moved, in LC-ωPBE, which has no exact exchange at short range and 100% at long range, on PBE.", "The 4f electrons of Dy are held in the core, so these bands lack their levels, some of which may really lie inside a gap."], "values": {"band_gap_by_LC-ωPBE_in_eV": 6.34}, "structure": {"cell": {"a": 4.376, "b": 16.74, "c": 11.604}, "sites": [["Cs", "4c", 0, 0.2556, 0.25], ["Dy", "4a", 0, 0, 0], ["Zn", "4c", 0, 0.5402, 0.25], ["Te", "4c", 0, 0.9419, 0.25], ["Te", "8f", 0, 0.377, 0.557]], "relaxed_in": "r²SCAN+rVV10", "starting_structure": "a measured one from the Crystallography Open Database"}, "notes_on_the_results": {"notes": ["Band gap (LC-ωPBE): 6.34 eV, indirect, from Γ to the zone-boundary point k = (0, 1, 0). The least direct gap is 6.40 eV, at Γ. Spin–orbit coupling, which is left out, may narrow this gap. In our tests on 257 tellurides, pooled over methods from PBE and r²SCAN to hybrids and G₀W₀, it took 0.2 eV off the gap in the median, and up to 0.6. r²SCAN+rVV10's own gap is 1.69 eV, and direct. Here k is in the reciprocal axes of the conventional cell."]}, "run_times": {"this_calculation": ["LC-ωPBE single point (12 atoms, 24 k-points): 2.5 min on 16 vCPUs (Intel Xeon).", "The DFT code, double-range-separated hybrid single point with band energies (12 atoms, 24 k-points, bands at 3 k-points): 2.7 min on 16 vCPUs (Intel Xeon).", "Together these used 83 vCPU-minutes."]}}